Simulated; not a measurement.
{"formula": "KCuCl3", "space_group": "P2_1/c", "property": "orbital make-up of the electronic states", "method": {"name": "r²SCAN+U+rVV10 (U = 3 eV on Cu), with Löwdin's projections of the states", "program": "our DFT code", "known_error": "In our tests on eleven compounds of Cr to Ni, VASP's U, which acts on other orbitals than our DFT code's, gave the d states 1 to 9 points more of the valence edge, in one made the lowest empty state another band's, and moved the d states' centre up by up to 0.4 eV and the anion's p down by up to 0.6 in the five where those were compared, while another choice of orbitals often changes a share by 10 to 60% of itself."}, "notes": ["Our DFT code projects the states on free atoms' orbitals, made orthogonal by Löwdin's method, and our own script averages over energy, so counts and shares are approximate.", "A shell's centre is the mean energy of the middle 80% of its filled states, over all its element's atoms, and its marks are the means around their 10% and 90% points. Its count includes its share of the bonds, so a formally empty shell has one too.", "Energies are from the valence-band top, and states are counted down to −12 eV, or −17 for K 3p and Cl 3p. A shell may have gaps between its marks, so its centre is a mean and needn't be a level. Weight in a distant band can pull a mark far out, and the centre too.", "The U lowers the filled states of the shell that it acts on and raises the empty ones, so these figures depend on its size.", "The shares of the highest filled and the lowest empty state are means over any states that are degenerate with them. Those within 0.3 eV can differ, since a flatter band nearby can outweigh that state.", "The rest of the states lies in shells that aren't named, such as most elements' outer s, or in no orbital, as between the atoms. Most metals' empty p shells aren't projected on, so their neighbours' counts and shares take in part of that weight.", "The remaining notes are on the crystal's structure and ground state.", "In our tests on five chlorides and bromides, the gap in r²SCAN with a U was up to 1.5 eV too narrow.", "r²SCAN+U+rVV10 can choose the wrong magnetic order, or give one to a crystal that really has none."], "caution": "The crystal's structure or ground state is in some doubt; see the notes after the results.", "values": {"filled_shells": {"K 3p": {"electrons_per_atom": 6.0, "centre_eV": -11.83, "lower_mark_eV": -11.9, "upper_mark_eV": -11.8}, "Cu 3d": {"electrons_per_atom": 9.3, "centre_eV": -3.36, "lower_mark_eV": -4.9, "upper_mark_eV": -1.6}, "Cl 3p": {"electrons_per_atom": 5.6, "centre_eV": -1.88, "lower_mark_eV": -4.1, "upper_mark_eV": -0.6}}, "shares_within_0.3_eV_of_the_valence_band_top_percent": {"Cl 3p": 84, "Cu 3d": 14, "the rest": 2}, "shares_within_0.3_eV_of_the_conduction_band_bottom_percent": {"Cu 3d": 52, "Cl 3p": 44, "the rest": 3}, "shares_of_the_highest_filled_state_percent": {"Cl 3p": 84, "Cu 3d": 15, "the rest": 2}, "shares_of_the_lowest_empty_state_percent": {"Cu 3d": 55, "Cl 3p": 41, "the rest": 4}}, "structure": {"cell": {"a": 3.888, "b": 12.194, "c": 10.542, "beta": 76.35}, "sites": [["K", "4e", 0.4954, 0.1646, -0.0069], ["Cu", "4e", 0.2205, 0.0505, 0.6361], ["Cl", "4e", -0.1537, 0.1957, 0.6766], ["Cl", "4e", 0.099, 0.4988, 0.346], ["Cl", "4e", 0.359, 0.0879, 0.4163]], "relaxed_in": "r²SCAN+U+rVV10 (U = 3 eV on Cu)", "starting_structure": "a calculated one from the Materials Project"}, "ground_state": {"method": "r²SCAN+U+rVV10", "program": "our DFT code", "energy_above_hull_meV_per_atom": 23, "magnetic_order": "antiferromagnetic"}, "notes_on_the_results": {"notes": ["The highest energy at which K 3p holds most of the states is −11.69 eV, and the next band begins 6.15 eV above that.", "The remaining notes are on the crystal's structure and ground state.", "The crystal's relaxation moved far from the starting structure.", "The crystal lies 23 meV per atom above another structure of this formula, a measured one (COD 1528208) in space group P2_1/c too but with its atoms arranged differently.", "The electrons with a U may settle in several states, and this is the lowest that a search found in this cell."]}, "run_times": {"this_property": ["Our DFT code, r²SCAN+U+rVV10 single point with density of states (40 atoms, 36 k-points, 240-point k-mesh for the density of states, spin-polarised): 4.1 min on 16 vCPUs (AMD EPYC)."]}}